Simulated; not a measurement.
{"formula": "CrSb2", "space_group": "Pnnm", "property": "phonon-limited electrical resistivity", "method": {"name": "An attempt at harmonic phonons and their coupling to each spin's electrons by linear response in PBEsol, without spin–orbit coupling", "program": "dft", "known_error": "It leaves out magnons and disorder of the spins, and in our tests it gave 0.24 to 0.79 times the measured resistivities of seven magnets that are ordered at 300 K, and Fe's current a polarisation of 21%, against 77% measured in a film (arXiv:2412.20531)."}, "notes": ["It's in PBEsol since we don't run r²SCAN's linear response on magnets.", "The remaining notes are on the crystal's structure and ground state.", "r²SCAN puts the magnetic metals Cr, Fe and Co too low in energy beside many of their compounds, so one that has been made can seem unstable, most of all where that element is among its competing phases.", "r²SCAN can give a metal moments that are too large, or that the real one lacks, and can choose the wrong order.", "r²SCAN's large moments on Cr made several metals' volumes over 5% too large in our tests."], "caution": "Some of these results are doubtful; see the notes after them.", "values": {"resistivity_300K_microohm_cm": null}, "structure": {"cell": {"a": 6.086, "b": 6.952, "c": 3.323}, "sites": [["Cr", "2a", 0, 0, 0], ["Sb", "4g", 0.1766, 0.3649, 0]], "relaxed_in": "r²SCAN", "starting_structure": "a measured one from the Crystallography Open Database"}, "measured": ["The measured Néel temperature is about 273 K, by magnetic susceptibility and resistivity, on a single crystal (Sales et al., arXiv:1209.3676, 2012)."], "ground_state": {"method": "r²SCAN", "program": "dft", "energy_above_hull_meV_per_atom": 16, "magnetic_order": "antiferromagnetic"}, "notes_on_the_results": {"notes": ["No value is given. On its mesh of k-points, and without spin–orbit coupling, PBEsol gives it a gap, so the linear response wasn't started. The crystal may be a semiconductor, or a semimetal whose small pockets that mesh misses.", "The run wasn't on the structure given, but on the one to which it relaxes again in PBEsol.", "The remaining notes are on the crystal's structure and ground state.", "In its magnetic order, a distortion strains the crystal by up to 0.2% and shifts atoms by up to 0.02 Å, which is averaged out in the structure that is given."]}, "run_times": {"this_property": ["PBEsol single point, 2 runs (12 atoms, spin-polarised): 6 s (36 k-points) and 16 s (150 k-points) on 4 vCPUs (AMD EPYC).", "PBEsol single point (12 atoms, 192 k-points, spin-polarised): 12 s on 16 vCPUs (AMD EPYC).", "PBEsol relaxation (12 atoms, 150 k-points, spin-polarised, 7 steps): 18 s on 16 vCPUs (AMD EPYC).", "Together these used 9.5 vCPU-minutes."]}}